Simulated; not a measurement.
{"formula": "CoIrBi6", "space_group": "C2/m", "property": "Bader charges", "method": {"name": "r²SCAN+rVV10, with Bader's analysis of the density", "program": "our DFT code", "known_error": "In our tests on over 100 crystals, our DFT code's and VASP's mean charges of an element differed by 0.01 e in the median, and by about 0.3 e at most, in perchlorates, where our DFT code's match a calculation with all the electrons."}, "notes": ["Sites are numbered by element in the order of the structure's list, and are given only where an element's atoms differ by 0.05 e or more.", "A Bader charge is not an oxidation state: in a salt it's usually smaller, and in an alloy it also counts how the atoms share the space.", "Our own script averages the atoms' charges, and gives any maximum of the density on a bond between two like atoms of a non-metal or metalloid to those atoms.", "Electrons between the atoms, as in an electride, count as an atom's unless the density has a maximum there.", "The values leave out spin–orbit coupling.", "The remaining notes are on the crystal's structure and ground state.", "r²SCAN puts the magnetic metals Cr, Fe and Co too low in energy beside many of their compounds, so one that has been made can seem unstable, most of all where that element is among its competing phases."], "caution": "The crystal's structure or ground state is in some doubt; see the notes after the results.", "values": {"mean_charges_e": {"Co": -0.17, "Ir": -0.81, "Bi": 0.16}, "charges_of_unlike_sites_e": {"Bi1": 0.28, "Bi2": 0.05, "Bi3": 0.16, "Bi4": 0.16}, "mean_basin_volumes_Å3": {"Co": 14.5, "Ir": 23.5, "Bi": 29.8}}, "structure": {"cell": {"a": 13.457, "b": 9.558, "c": 9.553, "beta": 134.74}, "sites": [["Co", "4e", 0.25, 0.25, 0], ["Ir", "4f", 0.25, 0.25, 0.5], ["Bi", "4i", 0.1555, 0, 0.3166], ["Bi", "4i", 0.1615, 0, 0.9897], ["Bi", "8j", 0.0062, 0.3332, 0.665], ["Bi", "8j", 0.1668, 0.3411, 0.1614]], "relaxed_in": "r²SCAN+rVV10", "starting_structure": "a calculated one from the Alexandria database"}, "ground_state": {"method": "r²SCAN+rVV10", "program": "our DFT code", "energy_above_hull_meV_per_atom": 65, "magnetic_order": "none"}, "notes_on_the_results": {"notes": ["The remaining notes are on the crystal's structure and ground state.", "The ground state's bands, in r²SCAN+rVV10, touch or overlap only slightly, and that functional can close a real gap.", "Spin–orbit coupling takes the ground state's density of states at the Fermi level from 0.04 to 0.11 per eV per atom."]}, "run_times": {"this_property": ["Our DFT code, r²SCAN+rVV10 single point with Bader charges (16 atoms, 6×6×6 k-mesh): 60 s on 16 vCPUs (Intel Xeon)."]}}